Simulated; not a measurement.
{"film": "amorphous InGaZnO₄", "guest": "Co", "method": "Plane-wave PAW DFT in our DFT code, at Γ, in fixed periodic cells with one added atom of the guest. Many starts were proposed by a learned potential, and r²SCAN found every structure here, with a cutoff of 330 eV, coarse grids and a held total spin. Energies are single points at those structures, with a free spin and the program's search for lower electronic states, in r²SCAN, r²SCAN+rVV10 and PBEsol at 570 eV, and in HSE06 and DD-PBE0 at 510 eV. (The cutoffs are smooth, and the program's warnings quote their upper ends, 10% higher.) Another method may prefer another site, spin or path than r²SCAN's. DD-PBE0 is PBE0 with 1/ε∞ of exact exchange, here 0.25. A full shell with a wide gap was tested for a magnetic state only in r²SCAN. There is no spin–orbit coupling, and no thermal or zero-point term. A cell's highest filled and lowest empty Kohn–Sham levels are given where they lie at the guest, shifted for its images, which can put them outside the gap.", "cells": "The film is modelled by 6 periodic cells, with no surface, which were chosen from 8 for a low energy and a wide gap. First the learned potential PET-MAD-S 1.6 quenched them from the melt at a median rate of about 60 K/ps, with springs to keep hot anions from pairing. r²SCAN, in an earlier build of our DFT code, then aged each by keeping whichever of over 100 local disturbances lowered it, and r²SCAN+rVV10 relaxed it to zero stress. This record uses 3 of them.", "check_against_measurements": "We found no measured energy of solution or charge level to check these against. Ten ions' bonds in silica, two silicate glasses and As₂Se₃ were a mean of 3.7% from those in X-ray absorption, and mostly too long, which missed our mark of 3%. The measured ions have compensating charges nearby, which these lack, and six are in a glass of another composition.", "known_errors": "Cells scatter by a median 0.14 eV, and in 10 trials another seed's first search moved the stablest energy by a mean of 0.15 eV (each about 6% of a typical one), and at worst by 0.65 eV. In cells four times as large, 9 energies at charge +1 moved by a mean of 0.02 eV (about 1%), 16 at +2 by 0.10 eV (2%), and 10 at higher charges by 0.25 eV (5%), and at worst by 0.53 eV. About a tenth of charged sites have a potential that is centred away from the guest, and can be further off. VASP's r²SCAN, at the same structures, differed from 21 energies of solution by a mean of 0.04 eV (1.5%). A search twice as hard found a site over 0.1 eV lower for 16 of 81 charges, and ended that much higher for 3. Real films have rarer and deeper sites, and other defects, than a few small cells do, and their density may differ.", "film_alone": {"atoms_in_a_cell": {"Ga": 15, "In": 15, "O": 60, "Zn": 15}, "density_g_per_cm3": 6.12, "r²SCAN_permittivity_at_Γ_as_a_median_of_three_cells": {"static": 12.6, "optical": 3.97}, "gap_at_Γ_eV": {"r²SCAN": 1.51, "r²SCAN+rVV10": 1.47, "PBEsol": 0.96, "HSE06": 2.66, "DD-PBE0": 3.38}}, "definitions": "An energy of solution is that of moving one atom from its own crystal (ferromagnetic hcp Co, relaxed in each semilocal method on a dense mesh), or from the vacuum, to the lowest site found in a cell. Any electrons go to or from the middle of that method's gap. A real contact sets another Fermi level, and each eV higher adds the charge × 1 eV, so a negative energy needn't mean that the metal dissolves. A charge is the whole cell's, and needn't be the guest's oxidation state. Its images are corrected by Kumagai and Oba's scheme. Charges from −1 to +3 were tried. A learned potential relaxed over 100 starts in a cell, in its voids and its bonds, and at each charge r²SCAN relaxed the lowest few and some others. In cell 1 r²SCAN also started from low sites found there for Zn, Al and Ga. In cell 2 r²SCAN also started from low sites found there for Ni, Pt and Ga. In cell 3 r²SCAN also started from low sites found there for Au, Mn, Ga and Zn. The guest replaces no atom, so a slow reaction with the film could end lower. A charge has values only if r²SCAN leaves no loose electron, hole or spin in the film in at least half of the cells, though the film's own bonds may take up or give a pair of electrons. A level under 0 or over the gap lies in a band. Two of the film's atoms count as bonded up to 0.33 Å over their covalent radii's sum, unless both are Si, Ge, B or P and they share two or more N, O or C neighbours. A bond is listed as broken or made only if their distance also changes by over 0.5 Å, and a metal's contacts with metals, Si or Ge aren't listed.", "references'_moments_μB": {"the_free_atom": 3.0, "an_atom_of_its_crystal": {"r²SCAN+rVV10": 1.7, "PBEsol": 1.6}}, "doubts": ["Some of these results are doubtful; see the notes after them."], "notes_on_the_results": {"doubts": ["At charge +2 in cell 1, the program questions the state or energy in PBEsol (changed_orbitals).", "At charge +2 in cell 2, in r²SCAN, r²SCAN+rVV10, PBEsol, HSE06 and DD-PBE0, an electron lies in the film, away from the guest.", "At charge +2 in cell 2, the program questions the state or energy in HSE06 and DD-PBE0 (gap_may_close).", "At charge +2 in cell 3, the program questions the state or energy in PBEsol (changed_orbitals).", "At charge +2, the cells' sites rank quite differently in PBEsol, HSE06 and DD-PBE0 than in r²SCAN, so the mean there is probably too high, and its levels unsure."]}, "run_times": ["the guest's starting places, by geometry alone, 3 runs: 7 to 9 s each on 4 vCPUs (AMD EPYC, Intel Xeon).", "relaxations with a learned potential, and not DFT, 30 runs (106 atoms): 5 to 21 s each on one shared H100.", "relaxations at each charge, in r²SCAN at the searches' cutoff, in our DFT code, 3 runs (106 atoms): 1,894 to 4,800 s each on 16 vCPUs (AMD EPYC, Intel Xeon).", "relaxations at each charge, in r²SCAN at the searches' cutoff, in our DFT code, 9 runs (106 atoms): 482 to 1,774 s each on 4 vCPUs (AMD EPYC, AMD EPYC 9755, Intel Xeon).", "single points in r²SCAN, then r²SCAN+rVV10, then PBEsol, with the search for lower states, in our DFT code, 9 runs (105 to 106 atoms): 70 to 797 s each on 8 vCPUs (AMD EPYC, AMD EPYC 9755, Intel Xeon).", "single points in HSE06, then DD-PBE0, with the search for lower states, in our DFT code, 3 runs (105 atoms): 19 to 26 s each on one H200.", "relaxations of the film with the guest taken out, in r²SCAN at the searches' cutoff, in our DFT code, 6 runs (105 atoms): 196 to 374 s each on 4 vCPUs (AMD EPYC, AMD EPYC 9755).", "single points in r²SCAN, with the search for lower states, in our DFT code, 6 runs (105 atoms): 94 to 590 s each on 8 vCPUs (AMD EPYC 9755, Intel Xeon).", "single points in HSE06, then DD-PBE0, with the search for lower states, in our DFT code, 6 runs (106 atoms): 42 to 57 s each on one H100.", "the free atom in r²SCAN, in our DFT code (1 atoms): 367 s on 8 vCPUs (AMD EPYC).", "the free atom in r²SCAN+rVV10, in our DFT code (1 atoms): 169 s on 8 vCPUs (AMD EPYC).", "the free atom in PBEsol, in our DFT code (1 atoms): 37 s on 8 vCPUs (AMD EPYC).", "the free atom in HSE06, in our DFT code (1 atoms): 197 s on 8 vCPUs (AMD EPYC).", "the free atom in DD-PBE0, in our DFT code (1 atoms): 177 s on 8 vCPUs (AMD EPYC).", "the guest's own crystal, relaxed in r²SCAN, in our DFT code (2 atoms): 24 s on 8 vCPUs (AMD EPYC).", "the guest's own crystal, relaxed in r²SCAN+rVV10, in our DFT code (2 atoms): 17 s on 8 vCPUs (AMD EPYC).", "the guest's own crystal, relaxed in PBEsol, in our DFT code (2 atoms): 10 s on 8 vCPUs (AMD EPYC)."]}